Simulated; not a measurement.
{"formula": "RbMnPu2Se4", "space_group": "Cmcm", "property": "magnetic ground state among collinear orders", "method": {"name": "r²SCAN+rVV10", "program": "dft", "known_error": "On compounds of Ce, Yb and the actinides in our tests, it told rightly whether a magnet has a net moment or is an antiferromagnet in 29 of 41, and gave moments to 30 of 43 that have no magnetic order."}, "notes": ["The moments are spins alone, and a site's is that within a sphere whose radius is about 0.4 of its atom's shortest bond.", "A label such as Se1 counts that element's sites, in the structure's order.", "The values with spin–orbit coupling rest on a further run, with no atom moved and the spins started along c. All the others leave it out. A small change in an actinide's spin doesn't show that the coupling matters little.", "The polarisation is averaged over about 0.1 eV.", "A partly filled 5f shell has several states in r²SCAN, and a calculation can end in one that is up to 0.1 eV per atom above the lowest, with another gap and another ranking of the magnetic orders. In our tests, r²SCAN's volumes for metals with moments on plutonium ran from 6% too small to 10% too large.", "The moments on plutonium are the spins alone, without the orbital moment, which opposes the spin and is usually as large or larger. The real moments on plutonium, and their order, may be quite different, and in many such metals they vanish. With five 5f electrons plutonium's real moment is about 1 μB at most, and with six it is zero, so a larger spin here doesn't mean a larger real moment.", "The fillings of the 5f orbitals in these states weren't compared, so some of the difference between them may not be a coupling of the spins.", "Without a U, r²SCAN+rVV10 can turn an insulating sulfide or selenide with moments into a metal, as r²SCAN did GaV₄S₈ in our tests, though most such metals had no gap in HSE06 either.", "r²SCAN+rVV10 can give a metal moments that are too large, or that the real one lacks, and can choose the wrong order."], "caution": "Some of these results are doubtful; see the notes after them.", "structure": {"cell": {"a": 4.247, "b": 14.595, "c": 14.624}, "sites": [["Rb", "4c", 0, 0.1099, 0.25], ["Mn", "4c", 0, 0.8372, 0.25], ["Pu", "8f", 0, 0.3691, 0.0551], ["Se", "4a", 0, 0, 0], ["Se", "4c", 0, 0.4315, 0.25], ["Se", "8f", 0, 0.2607, 0.6117]], "relaxed_in": "r²SCAN+rVV10", "starting_structure": "a calculated one from the Alexandria database"}, "values": {"magnetic_order": "ferrimagnetic", "kind_of_order_is_decided_in_this_method": true, "net_moment_μB_per_formula_unit": 6.0, "magnetisation_T": 0.31, "site_moments_μB": {"Mn": -4.08, "Pu": 5.01, "Se1": -0.1, "Se2": -0.06, "Se3": -0.08}, "spin_polarisation_at_fermi_level_percent": 100, "whole_band_gap_of_the_insulating_spin_eV": 2.16, "with_spin_orbit": {"sizes_of_spin_moments_μB": {"Mn": 4.06, "Pu": 4.81}, "net_spin_moment_μB_per_formula_unit": 5.71}, "without_it_on_the_same_k_points": {"sizes_of_spin_moments_μB": {"Mn": 4.08, "Pu": 5.01}, "net_spin_moment_μB_per_formula_unit": 6.0}, "list_of_orders": [{"order": "the ground state's order (spins opposed in all of the Mn–Pu pairs at 3.65 Å, none of the Pu–Pu pairs at 4.11 Å, none at 4.41 Å, all of the Mn–Pu pairs at 5.42 Å and none of the Pu–Pu pairs at 5.93 Å)", "energy_meV_per_magnetic_atom": -64}, {"order": "spins opposed in half of the Mn–Pu pairs at 3.65 Å, none of the Pu–Pu pairs at 4.11 Å, half at 4.41 Å, all of the Mn–Pu pairs at 5.42 Å and all of the Pu–Pu pairs at 5.93 Å", "energy_meV_per_magnetic_atom": -52}, {"order": "spins opposed in all of the Mn–Pu pairs at 3.65 Å, none of the Pu–Pu pairs at 4.11 Å, all at 4.41 Å, none of the Mn–Pu pairs at 5.42 Å and none of the Pu–Pu pairs at 5.93 Å", "energy_meV_per_magnetic_atom": -50}, {"order": "parallel spins", "energy_meV_per_magnetic_atom": 0}]}, "ground_state": {"method": "r²SCAN+rVV10", "program": "dft", "energy_above_hull_meV_per_atom": 37}, "notes_on_the_results": {"notes": ["By their coarse meshes of k-points, the list's energies can be several meV off.", "Spins are opposed in all of the Mn–Pu pairs at 3.59 Å and in none of the Pu–Pu pairs at 4.15 Å. The pairs that Se bridges at over 140° are Mn–Se–Pu at 5.38 Å (178°), all opposed; and Pu–Se–Pu at 5.70 Å (145°) and 5.94 Å (180°), all parallel.", "This is the lowest state found from 20 collinear starts. The list's distances and energies, per Mn or Pu atom, are from rougher runs with fewer k-points, on the structure relaxed from parallel spins. With the two compared states relaxed and with the full k-points, this state lies 72 meV per Mn or Pu atom below parallel spins. The list leaves out further states, from −49 up.", "It is a half-metal, with its gap in the minority spin. DFT can miss strong correlation in the 5f bands of plutonium, so the real states at the Fermi level may be quite different.", "Spin–orbit coupling takes the ground state's density of states at the Fermi level from 0.70 to 0.89 per eV per atom. So large a change may come from a sharp peak, and is then unreliable."]}}